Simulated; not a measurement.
{"formula": "VRuBi", "space_group": "P4/nmm", "property": "band gap", "method": {"name": "HSE06, without phonons or spin–orbit coupling", "program": "dft", "known_error": "In our tests HSE06 closed several narrow gaps, of up to 0.3 eV, and an optical one of 0.75 eV. A zero can also be false where the real crystal has a lower symmetry."}, "values": {"band_gap_eV": 0.0, "band_gap_with_spin_orbit_eV": null}, "structure": {"origin_choice": 2, "cell": {"a": 3.08, "c": 11.66}, "sites": [["V", "2c", 0.25, 0.25, 0.0641], ["Ru", "2c", 0.25, 0.25, 0.8191], ["Bi", "2c", 0.25, 0.25, 0.3488]], "relaxed_in": "r²SCAN+rVV10", "starting_structure": "a calculated one from the Alexandria database"}, "ground_state": {"method": "r²SCAN+rVV10", "program": "dft", "energy_above_hull_meV_per_atom": 115, "band_gap_eV": 0.0, "band_gap_with_spin_orbit_eV": 0.0, "magnetic_order": "none"}, "notes_on_the_results": {"notes": ["HSE06 with spin–orbit coupling wasn't run, since so plain a metal would have no gap with it either."]}, "run_times": {"this_property": ["HSE06 single point with band energies (6 atoms, 144 k-points, bands at 6 k-points): 16 s on 16 vCPUs (AMD EPYC)."]}}